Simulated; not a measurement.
{"material": "amorphous Zr₇₁W₂₉ oxide", "family": "optical oxide films and glasses", "design": {"base": "Zr", "second": "W", "second_percent": 29, "third": null, "third_percent": 0, "fourth": null, "fourth_percent": 0}, "nominal_atomic_percent": {"O": 69.6, "W": 8.81, "Zr": 21.58}, "method": "One cell of this glass, which learned potentials quenched from the melt and DFT then relaxed. One cell's values scatter about the glass's. Springs kept the hot anions from pairing. So fast a quench leaves more disorder than a real glass has, and the composition may really crystallise or unmix. VASP then calculated the cells in r²SCAN+rVV10 at one k-point, without spin. A cell counts as relaxed if no force is over 0.15 eV/Å. A learned potential proposes how the ions follow a strain or a field, and directions in which it slides are pinned. That can leave one cell's modulus a fifth too high. The moduli are Voigt's averages, an upper bound. Neighbours are counted within 1.32 times the cation's usual distance to its three nearest anions, and their means are over the cations. The mean bond length averages each kind of bond's median. The formation energy is from the elements' crystals and molecules, whose runs had their own cutoff and k-meshes, with no correction. The electrons' responses are plain r²SCAN's. The spectrum is of independent electrons on a finer mesh, with the empty bands raised by HSE06's shift. Tauc's line is fitted where α is 30,000 to 200,000 per cm, and no gap is given where it ends well below the cells' lowest transitions. The index is at 633 nm, from ε∞ in a finite field, with that spectrum's dispersion.", "check_against_measurements": {"summary": "Against measurements on dense films and bulk glasses of oxides and oxynitrides, this method's mean error, and its root-mean-square error in a change, were: density 1% low and 5% (45 cases); Young's modulus 18% low and 21% (29 cases); index 1% high and 3% (34 cases); dielectric constant κ 3% low and 37% (76 cases); Tauc gap 13% low and 23% (31 cases, and 1 with no value). Over amorphous materials of all sorts, they were 1% high and 2% for 50 bond lengths, and 1% high and 13% for 53 coordination numbers. No formation energy or thermal conductivity was compared.", "properties": {"density": {"bar": "met", "least_change_taken_as_resolved": "12%"}, "Young's modulus": {"bar": "missed, with an error in a change of 21% (23% among films), against a bar of 11% and 64% for predicting no change", "least_change_taken_as_resolved": "26%"}, "refractive index": {"bar": "missed, with an error in a change of 4.1% among films, against a bar of 3.5% and 19% for predicting no change", "least_change_taken_as_resolved": "7%"}, "dielectric constant κ": {"bar": "missed, with an error in a change of 37% (45% among films), against a bar of 15% and 90% for predicting no change", "least_change_taken_as_resolved": "57%"}, "Tauc gap": {"bar": "missed, with an error in a change of 23%, against a bar of 9% and 39% for predicting no change", "least_change_taken_as_resolved": "26%"}, "mean bond length": {"bar": "missed, with an error in a change of 2.7% among films, against a bar of 2% and 22% for predicting no change", "least_change_taken_as_resolved": "4%"}, "mean coordination number": {"bar": "missed, with an error in a change of 13% (15% among films), against a bar of 10% and 69% for predicting no change", "least_change_taken_as_resolved": "17%"}}}, "known_limit": "In the comparison with measurements, five of nine films with much La or Zr had a calculated κ of 1.6 to 1.8 times the measured one, though two of LaLuO₃ had a third too little. So a rise in κ that comes from adding either may not be real.", "atoms_in_the_cell": {"O": 71, "W": 9, "Zr": 22}, "density_g_per_cm3": 5.646, "youngs_modulus_gpa": 90.447, "mean_coordination": 5.903, "mean_bond_length_angstrom": 2.042, "formation_energy_ev_per_atom": -3.136, "static_dielectric_constant": 19.028, "refractive_index": 2.113, "tauc_gap_ev": 4.2, "bulk_modulus_gpa": 72.116, "shear_modulus_gpa": 35.031, "electronic_dielectric_constant": 4.269, "hse06_gap_between_levels_at_gamma_ev": 4.172, "failures": [], "structure_from_the_learned_potential": {"cubic_cell_side_angstrom": 11.27, "positions_angstrom": {"O": [[3.277, 1.218, 9.352], [9.319, 2.949, 9.274], [10.621, 2.949, 7.178], [7.849, 4.922, 10.924], [8.652, 6.307, 8.421], [1.891, 2.2, 1.061], [4.423, 5.056, 1.804], [2.032, 4.789, 2.42], [2.859, 4.66, 8.258], [9.799, 0.433, 8.36], [10.558, 7.962, 10.274], [7.618, 7.367, 10.466], [4.202, 10.477, 4.473], [4.178, 10.5, 1.855], [9.269, 2.188, 4.165], [9.711, 6.153, 1.234], [10.785, 1.351, 10.603], [5.636, 5.513, 5.6], [0.598, 5.473, 7.454], [7.851, 7.218, 4.478], [3.737, 9.33, 9.394], [5.352, 5.376, 10.641], [6.704, 9.462, 9.16], [6.837, 10.646, 1.572], [4.441, 2.986, 0.346], [11.058, 5.134, 9.911], [6.424, 0.45, 4.006], [7.028, 1.258, 9.115], [7.295, 3.516, 2.532], [1.806, 7.241, 5.662], [10.762, 3.666, 2.056], [8.451, 8.403, 1.689], [1.799, 6.988, 9.544], [9.13, 9.265, 7.732], [11.235, 9.747, 0.823], [4.272, 8.183, 6.16], [3.744, 2.574, 3.007], [3.046, 8.166, 0.47], [8.98, 10.187, 3.687], [2.39, 4.824, 11.046], [3.187, 1.146, 6.632], [10.313, 7.433, 3.356], [5.488, 8.728, 0.323], [8.992, 1.944, 1.38], [1.099, 6.986, 1.503], [7.008, 4.479, 8.442], [10.316, 11.146, 5.846], [5.606, 6.819, 8.561], [0.417, 5.244, 4.559], [9.595, 5.772, 6.131], [4.747, 10.636, 7.454], [7.015, 6.11, 2.053], [4.852, 2.94, 8.27], [5.269, 2.456, 5.543], [1.183, 9.294, 3.673], [5.067, 11.228, 10.758], [7.244, 0.104, 6.421], [1.011, 9.788, 9.039], [6.083, 8.81, 3.416], [11.206, 0.304, 2.553], [8.449, 10.848, 10.561], [1.131, 3.055, 9.183], [2.285, 10.587, 0.039], [0.975, 0.831, 7.946], [1.813, 9.889, 6.536], [10.706, 8.067, 6.303], [6.771, 8.228, 6.516], [3.732, 7.488, 3.585], [9.154, 5.063, 3.339], [6.802, 2.548, 11.252], [7.879, 3.431, 6.313]], "W": [[0.292, 6.345, 5.969], [9.103, 3.201, 2.715], [6.727, 5.871, 9.652], [8.484, 6.865, 2.769], [1.629, 5.224, 9.51], [5.683, 10.447, 2.918], [4.034, 9.809, 11.26], [10.948, 1.972, 8.677], [3.113, 3.398, 1.66]], "Zr": [[9.59, 6.332, 10.543], [5.598, 7.327, 4.921], [2.846, 2.585, 7.979], [8.689, 7.533, 6.71], [2.666, 8.985, 4.872], [5.974, 3.858, 6.645], [10.698, 9.547, 2.781], [0.666, 0.53, 0.821], [5.058, 0.533, 5.787], [5.265, 8.686, 7.91], [7.868, 10.854, 8.311], [6.216, 4.3, 1.008], [7.439, 9.272, 0.028], [5.272, 1.858, 10.003], [2.723, 10.811, 8.154], [9.059, 4.3, 7.556], [8.674, 0.351, 4.899], [0.014, 5.61, 2.543], [11.031, 10.059, 7.311], [3.07, 6.635, 1.88], [8.534, 1.624, 10.693], [1.091, 8.647, 10.762]]}}, "structure_relaxed_by_dft": {"cubic_cell_side_angstrom": 11.216, "positions_angstrom": {"O": [[3.244, 1.24, 9.287], [9.296, 2.971, 9.241], [10.567, 2.932, 7.121], [7.818, 4.877, 10.888], [8.596, 6.244, 8.398], [1.852, 2.198, 1.045], [4.402, 4.999, 1.847], [2.026, 4.759, 2.443], [2.914, 4.655, 8.233], [9.737, 0.453, 8.31], [10.465, 7.937, 10.22], [7.561, 7.318, 10.419], [4.23, 10.417, 4.449], [4.149, 10.482, 1.85], [9.287, 2.188, 4.175], [9.662, 6.133, 1.256], [10.738, 1.365, 10.539], [5.612, 5.522, 5.535], [0.646, 5.46, 7.444], [7.836, 7.184, 4.497], [3.703, 9.274, 9.36], [5.308, 5.371, 10.623], [6.653, 9.393, 9.135], [6.834, 10.65, 1.529], [4.416, 2.957, 0.372], [11.034, 5.118, 9.899], [6.421, 0.481, 3.977], [6.999, 1.275, 9.067], [7.267, 3.479, 2.538], [1.776, 7.203, 5.558], [10.713, 3.654, 1.997], [8.466, 8.379, 1.692], [1.798, 6.971, 9.482], [9.069, 9.212, 7.708], [11.166, 9.711, 0.811], [4.22, 8.126, 6.137], [3.678, 2.5, 3.032], [3.015, 8.134, 0.446], [8.904, 10.094, 3.717], [2.412, 4.839, 11.037], [3.179, 1.113, 6.573], [10.283, 7.37, 3.405], [5.461, 8.68, 0.367], [8.952, 1.889, 1.391], [1.09, 6.95, 1.503], [6.975, 4.398, 8.424], [10.288, 11.091, 5.81], [5.586, 6.719, 8.456], [0.418, 5.127, 4.567], [9.562, 5.738, 6.116], [4.74, 10.577, 7.423], [6.97, 6.091, 2.073], [4.829, 2.903, 8.193], [5.201, 2.485, 5.495], [1.185, 9.265, 3.606], [5.052, 11.171, 10.676], [7.207, 0.141, 6.397], [0.992, 9.759, 8.989], [6.119, 8.779, 3.36], [11.089, 0.299, 2.565], [8.414, 10.796, 10.489], [1.134, 3.085, 9.117], [2.27, 10.561, 0.037], [0.987, 0.848, 7.894], [1.799, 9.835, 6.491], [10.647, 8.018, 6.286], [6.716, 8.246, 6.479], [3.744, 7.478, 3.534], [9.113, 5.032, 3.346], [6.761, 2.533, 0.002], [7.818, 3.414, 6.242]], "W": [[0.288, 6.287, 5.935], [9.076, 3.167, 2.706], [6.688, 5.825, 9.604], [8.457, 6.829, 2.777], [1.655, 5.195, 9.473], [5.688, 10.422, 2.885], [4.008, 9.772, 0.01], [10.898, 1.958, 8.631], [3.088, 3.364, 1.681]], "Zr": [[9.543, 6.274, 10.503], [5.573, 7.334, 4.863], [2.826, 2.589, 7.883], [8.622, 7.505, 6.676], [2.654, 8.967, 4.823], [5.921, 3.876, 6.594], [10.61, 9.49, 2.766], [0.636, 0.539, 0.838], [5.067, 0.548, 5.759], [5.187, 8.613, 7.885], [7.811, 10.787, 8.279], [6.183, 4.272, 1.03], [7.413, 9.224, 0.028], [5.237, 1.864, 9.946], [2.715, 10.769, 8.108], [9.0, 4.252, 7.504], [8.639, 0.363, 4.881], [0.032, 5.564, 2.56], [10.978, 9.978, 7.26], [3.07, 6.598, 1.843], [8.486, 1.625, 10.64], [1.059, 8.611, 10.687]]}}, "run_times": ["melt and quench on the learned potential PET-MAD-S 1.6 (with VASP's single points, to correct its pressure), 6 runs (102 atoms): 6,960 to 7,863 s each on 4 vCPUs (AMD EPYC).", "r²SCAN+rVV10 relaxation in VASP, 6 runs (102 atoms): 382 to 1,984 s each on 16 vCPUs (AMD EPYC, Intel Xeon).", "r²SCAN response to a field in VASP, 4 runs (102 atoms): 2,537 to 3,721 s each on 16 vCPUs (AMD EPYC).", "r²SCAN+rVV10 force constants in VASP, 4 runs (102 atoms): 648 to 1,312 s each on 16 vCPUs (AMD EPYC).", "r²SCAN+rVV10 elastic constants in VASP, 6 runs (102 atoms): 834 to 1,888 s each on 16 vCPUs (AMD EPYC, Intel Xeon).", "HSE06 levels in VASP, 4 runs (102 atoms): 299 to 395 s each on 16 vCPUs (AMD EPYC, Intel Xeon).", "r²SCAN optical spectrum in VASP, 4 runs (102 atoms): 798 to 1,631 s each on 16 vCPUs (AMD EPYC, Intel Xeon)."]}